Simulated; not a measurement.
{"formula": "Hf2PdZn", "space_group": "P4/mmm", "property": "electric field gradients and quadrupole couplings", "method": {"name": "r²SCAN", "program": "our DFT code", "known_error": "In our tests on 74 crystals, 83 quadrupole couplings of various elements lay typically 10% from the measured ones, and within 25% four times in five, though small ones can be far off."}, "notes": ["The gradients are for atoms at rest. Vzz is the tensor's principal value of largest size. A coupling is the size of eQVzz/h, for the isotope's tabulated quadrupole moment Q (Stone, IAEA, INDC(NDS)-0833, 2021).", "Spin–orbit coupling is left out, which can move the gradients at and beside Hf. In our tests it moved some heavy elements' by next to nothing, and Bi's in Bi₂Se₃ by over half.", "The gradient at Pd is what is left of large parts that cancel. In our repeats of gradients over 0.3 × 10²¹ V/m² that passed our other checks, our DFT code's and VASP's sizes differed by over a quarter at 3 of 36 sites of Pd and 12 of 55 of Pt."], "caution": "Some of these results are doubtful; see the notes after them.", "structure": {"cell": {"a": 3.351, "c": 6.366}, "sites": [["Hf", "2g", 0, 0, 0.2513], ["Pd", "1c", 0.5, 0.5, 0], ["Zn", "1d", 0.5, 0.5, 0.5]], "relaxed_in": "r²SCAN", "starting_structure": "a calculated one from the Alexandria database"}, "values": {"sites": {"Hf": {"Vzz_1e21_V_per_m2": -2.65, "asymmetry": 0.0, "isotope": "177Hf", "quadrupole_coupling_size_MHz": 216, "highest_NQR_line_MHz": 46.3}, "Pd": {"Vzz_1e21_V_per_m2": -6.73, "asymmetry": 0.0, "isotope": "105Pd", "quadrupole_coupling_size_MHz": 107, "highest_NQR_line_MHz": 32.2}, "Zn": {"Vzz_1e21_V_per_m2": 1.27, "asymmetry": 0.0, "Vzz_axis": "along c (towards a neighbouring Pd)", "isotope": "67Zn", "quadrupole_coupling_size_MHz": 3.73, "highest_NQR_line_MHz": 1.12}}}, "ground_state": {"method": "r²SCAN", "program": "our DFT code", "energy_above_hull_meV_per_atom": 72, "magnetic_order": "none"}, "notes_on_the_results": {"notes": ["At Hf and Pd, a coarser mesh of k-points may change the gradient by up to a quarter, or by 0.04 × 10²¹ V/m² where it is small."]}, "run_times": {"this_property": ["Our DFT code, r²SCAN single point with electric field gradients (4 atoms, 13,824 k-points): 21 s on 16 vCPUs (AMD EPYC).", "Our DFT code, r²SCAN single point with electric field gradients (4 atoms, 5,202 k-points): 35 s on 4 vCPUs (AMD EPYC).", "Together these used 7.9 vCPU-minutes."]}}